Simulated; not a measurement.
{"formula": "NaAg2ScBr6", "space_group": "R3", "property": "electric field gradients and quadrupole couplings", "method": {"name": "r²SCAN+rVV10", "program": "dft", "known_error": "In our tests on 74 crystals, 83 quadrupole couplings of various elements lay typically 10% from the measured ones, and within 25% four times in five, though small ones can be far off."}, "notes": ["The gradients are for atoms at rest. Vzz is the tensor's principal value of largest size. A coupling is the size of eQVzz/h, for the isotope's tabulated quadrupole moment Q (Stone, IAEA, INDC(NDS)-0833, 2021). A site's number counts its element's sites in the structure's order.", "The remaining notes are on the crystal's structure and ground state.", "r²SCAN+rVV10 puts Cu's and Ag's filled d levels too high, so such a compound's gap is typically 1 to 2 eV too narrow, and can close."], "caution": "Some of these results are doubtful; see the notes after them.", "values": {"sites": {"Na": {"Vzz_1e21_V_per_m2": 0.016, "asymmetry": 0.0, "isotope": "23Na", "quadrupole_coupling_size_MHz": 0.04, "highest_NQR_line_MHz": 0.02}, "Ag1": {"Vzz_1e21_V_per_m2": 2.09, "asymmetry": 0.0}, "Ag2": {"Vzz_1e21_V_per_m2": 1.06, "asymmetry": 0.0}, "Sc": {"Vzz_1e21_V_per_m2": -0.043, "asymmetry": 0.0, "isotope": "45Sc", "quadrupole_coupling_size_MHz": 0.227, "highest_NQR_line_MHz": 0.049}, "Br1": {"Vzz_1e21_V_per_m2": -13.1, "asymmetry": 0.93, "Vzz_axis": "at 87° to its shortest bond (to Sc)", "isotope": "79Br", "quadrupole_coupling_size_MHz": 97.7, "highest_NQR_line_MHz": 55.4}, "Br2": {"Vzz_1e21_V_per_m2": -11.5, "asymmetry": 0.31, "Vzz_axis": "at 85° to its shortest bond (to Sc)", "isotope": "79Br", "quadrupole_coupling_size_MHz": 86.1, "highest_NQR_line_MHz": 43.7}}}, "structure": {"cell": {"a": 7.03, "c": 19.096}, "sites": [["Na", "3a", 0, 0, 0], ["Ag", "3a", 0, 0, 0.1891], ["Ag", "3a", 0, 0, 0.6988], ["Sc", "3a", 0, 0, 0.5056], ["Br", "9b", 0.0292, 0.3457, 0.0943], ["Br", "9b", 0.0299, 0.6651, 0.2557]], "relaxed_in": "r²SCAN+rVV10", "starting_structure": "a calculated one from the Alexandria database"}, "ground_state": {"method": "r²SCAN+rVV10", "program": "dft", "energy_above_hull_meV_per_atom": 30, "magnetic_order": "none"}, "notes_on_the_results": {"notes": ["By Löwdin's projections, Br1's p orbital along the axis of Vzz holds 1.91 electrons, and the two across it 1.81 each on average; Br2's p orbital along the axis of Vzz holds 1.90 electrons, and the two across it 1.81 each on average. These counts move charge from anions to cations, so they compare only between sites with like neighbours, and to about 0.03 electron. In our tests an imbalance of under 0.2 electron followed the gradient poorly.", "Where the asymmetry is near 1, Vzz's sign and axis say little."]}, "run_times": {"this_property": ["r²SCAN+rVV10 single point with electric field gradients (10 atoms, 162 k-points): 58 s on 4 vCPUs (Intel Xeon).", "r²SCAN+rVV10 single point (10 atoms, 162 k-points): 75 s on 4 vCPUs (Intel Xeon).", "Together these used 8.9 vCPU-minutes."]}}